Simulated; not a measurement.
{"series": "added HF (1/2 for each (1×1) cell), on H-ended (110) faces of the class: group IV", "what_changes": "the material, and with it the slab's cell and thickness", "about": "These values are gathered from the members' own records, and the series may have further members that aren't given here. A pair of members is compared in the methods that have both. The methods disagree on it if two put it in opposite orders, each by more than any stated margin, and it's otherwise too close to tell if one is within that margin. Signs are counted likewise. A percentage is null where the mean size is within the margin. Agreement between methods doesn't show that they're right.", "quantities": [{"quantity": "the mean energy of HF(g) → HF(surface, split or whole), in eV", "methods_and_checks": ["r²SCAN+rVV10, on the lowest structures that a search on learned potentials and DFT's relaxations found. A mean or a change counts from the starting surface. RPBE, rev-vdW-DF2 and HSE06 are single points on the r²SCAN+rVV10 structures and lattice, and of those only rev-vdW-DF2 has dispersion. The cell keeps the untreated lattice, so a modified layer can be strained. Energies have no zero-point, thermal or spin–orbit terms, and none is a barrier. Against measurements, r²SCAN+rVV10 overbound atoms on metals by a mean 12% of their bonds (28% for halogens), where RPBE erred by 5%, and its shifts of levels were off by 38%. Both missed our marks. No binding energy was checked on a semiconductor."], "members": [{"member": "Ge(110), with one H on each top Ge atom, at 2.2 per nm²", "note": "Back bonds broken in the cell: 1. Added atoms that lie beneath a neighbour, other than H on N, O or a halogen: 0. Atoms other than H, N, O, S and halogens that lie over 1.2 Å from the starting places that they best match: 1 Ge (up to 1.3 Å). Still whole: 2 of the 3 HF. A whole HF that only dispersion holds didn't count, and might be lower.", "r²SCAN+rVV10": -0.29, "RPBE": -0.08, "rev-vdW-DF2": -0.26, "HSE06": -0.15}, {"member": "Si(110), with one H on each top Si atom, at 2.4 per nm²", "note": "Back bonds broken in the cell: 3. Added atoms that lie beneath a neighbour: 0. Atoms other than H, N, O, S and halogens that lie over 1.2 Å from the starting places that they best match: 2 Si (up to 4.0 Å; 1 lifted by over 1.5 Å, and at most 2.3). Still whole: 0 of the 3 HF.", "r²SCAN+rVV10": -1.04, "RPBE": -0.67, "rev-vdW-DF2": -0.93, "HSE06": -0.83}], "agreement": {"margin": 0.03, "all methods": {"on_each_member's_sign": {"agree": 2, "disagree": 0}, "on_each_pair's_order": {"agree": 1, "disagree": 0}}, "RPBE against r²SCAN+rVV10": {"on_each_member's_sign": {"agree": 2, "disagree": 0}, "on_each_pair's_order": {"agree": 1, "disagree": 0}, "mean_difference": 0.29, "mean_absolute_difference_as_percent_of_the_mean_size": 43.6, "mean_absolute_difference_in_changes_between_members_as_percent_of_their_mean_size": 21.3}, "rev-vdW-DF2 against r²SCAN+rVV10": {"on_each_member's_sign": {"agree": 2, "disagree": 0}, "on_each_pair's_order": {"agree": 1, "disagree": 0}, "mean_difference": 0.07, "mean_absolute_difference_as_percent_of_the_mean_size": 10.5, "mean_absolute_difference_in_changes_between_members_as_percent_of_their_mean_size": 10.7}, "HSE06 against r²SCAN+rVV10": {"on_each_member's_sign": {"agree": 2, "disagree": 0}, "on_each_pair's_order": {"agree": 1, "disagree": 0}, "mean_difference": 0.175, "mean_absolute_difference_as_percent_of_the_mean_size": 26.3, "mean_absolute_difference_in_changes_between_members_as_percent_of_their_mean_size": 9.3}}}, {"quantity": "the rise of the vacuum level over the slab's inside, in eV", "methods_and_checks": ["r²SCAN+rVV10, on the lowest structures that a search on learned potentials and DFT's relaxations found. A mean or a change counts from the starting surface. RPBE, rev-vdW-DF2 and HSE06 are single points on the r²SCAN+rVV10 structures and lattice, and of those only rev-vdW-DF2 has dispersion. The cell keeps the untreated lattice, so a modified layer can be strained. Energies have no zero-point, thermal or spin–orbit terms, and none is a barrier. Against measurements, r²SCAN+rVV10 overbound atoms on metals by a mean 12% of their bonds (28% for halogens), where RPBE erred by 5%, and its shifts of levels were off by 38%. Both missed our marks. No binding energy was checked on a semiconductor. A rebuilt layer's shift of levels depends on the structure that its search ended in, which all the methods share. In 76 such layers a second search moved it by a mean 22% (0.24 eV) in r²SCAN+rVV10, and by up to 2 eV, with a change of sign. It moved 78 plain overlayers' shifts by a mean 4%, and seven of those by 0.05 to 0.5 eV."], "members": [{"member": "Ge(110), with one H on each top Ge atom, at 2.2 per nm²", "r²SCAN+rVV10": 0.66, "RPBE": 0.64, "rev-vdW-DF2": 0.64, "HSE06": 0.67}, {"member": "Si(110), with one H on each top Si atom, at 2.4 per nm²", "r²SCAN+rVV10": 0.48, "RPBE": 0.46, "rev-vdW-DF2": 0.47, "HSE06": 0.51}], "agreement": {"margin": 0.03, "all methods": {"on_each_member's_sign": {"agree": 2, "disagree": 0}, "on_each_pair's_order": {"agree": 1, "disagree": 0}}, "RPBE against r²SCAN+rVV10": {"on_each_member's_sign": {"agree": 2, "disagree": 0}, "on_each_pair's_order": {"agree": 1, "disagree": 0}, "mean_difference": -0.02, "mean_absolute_difference_as_percent_of_the_mean_size": 3.5, "mean_absolute_difference_in_changes_between_members_as_percent_of_their_mean_size": 0.0}, "rev-vdW-DF2 against r²SCAN+rVV10": {"on_each_member's_sign": {"agree": 2, "disagree": 0}, "on_each_pair's_order": {"agree": 1, "disagree": 0}, "mean_difference": -0.015, "mean_absolute_difference_as_percent_of_the_mean_size": 2.6, "mean_absolute_difference_in_changes_between_members_as_percent_of_their_mean_size": 5.6}, "HSE06 against r²SCAN+rVV10": {"on_each_member's_sign": {"agree": 2, "disagree": 0}, "on_each_pair's_order": {"agree": 1, "disagree": 0}, "mean_difference": 0.02, "mean_absolute_difference_as_percent_of_the_mean_size": 3.5, "mean_absolute_difference_in_changes_between_members_as_percent_of_their_mean_size": 11.1}}}]}